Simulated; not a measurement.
{"formula": "LiAgF6", "space_group": "R-3", "property": "band gap", "method": {"name": "HSE06, without phonons or spin–orbit coupling, but for the values that name the coupling", "program": "dft", "known_error": "In our one test on a compound with trivalent Cu, Ag or Au, the mixed-valent AgO, HSE06's gap was a few tenths of an eV narrower than the measured one, though it often overstates other metals' gaps between d levels."}, "notes": ["If this gap lies between the filled and the empty d levels of Ag, excitations within that shell can absorb light far below it.", "HSE06's band edges were sought on its k-mesh, at points where the ground state's bands lie at or near their edges, and where its own levels pointed to a narrower gap. So a place that symmetry doesn't fix is usually taken from those bands, and is only rough.", "Coordinates of k are in the reciprocal axes of the conventional cell."], "structure": {"cell": {"a": 4.937, "c": 13.52}, "sites": [["Li", "3a", 0, 0, 0], ["Ag", "3b", 0, 0, 0.5], ["F", "18f", 0.0121, 0.318, 0.5814]], "relaxed_in": "r²SCAN", "starting_structure": "a calculated one from the Alexandria database"}, "values": {"band_gap_eV": 3.4, "gap_type": "indirect, but nearly direct", "valence_top_at": "zone-boundary point k = (0, 0.5, 1)", "conduction_bottom_at": "zone-boundary point k = (0.5, 0, 0.5)", "least_direct_gap_eV": 3.42, "least_direct_gap_at": "near k = (0.45, −0.28, 0.93)", "band_gap_with_spin_orbit_eV": 3.41}, "ground_state": {"method": "r²SCAN", "program": "dft", "energy_above_hull_meV_per_atom": 0, "band_gap_eV": 1.8, "magnetic_order": "none"}, "notes_on_the_results": {"notes": ["The gap with spin–orbit coupling is HSE06's, plus the 0.01 eV that the coupling adds to the gap in r²SCAN on this structure.", "In hindsight, the test on AgO probably shows no error of HSE06's."]}, "run_times": {"this_property": ["HSE06 single point with band energies (8 atoms, 100 k-points, bands at 6 k-points): 23 s on 16 vCPUs (Intel Xeon).", "r²SCAN+SOC single point with band energies (8 atoms, 100 k-points, with a search for the band edges over many further k-points): 9 s on 16 vCPUs (Intel Xeon).", "Together these used 8.5 vCPU-minutes.", "Of these, the runs added for a study of the band edges with spin–orbit coupling (methods run: r²SCAN+SOC) used 2.4 vCPU-minutes.", "A calculation may also rest on runs that weren't added for it."]}}